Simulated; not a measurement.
{"material": "amorphous Ge₈S₅₀Te₄₂", "nominal_atomic_percent": {"Ge": 8.0, "S": 50.0, "Te": 42.0}, "how_its_cells_were_made": "A learned potential (a NEP) cooled 6 melts of about 100 atoms (starting temperature 1200 K) at 0.7 K/ps, under 0.3 GPa, and another, PET-MAD, annealed them. VASP, in r²SCAN+rVV10 without spin, then relaxed each glass's atoms and volume at 0 K. The melts were cooled under a load, which was chosen to bring six trial glasses near their measured densities. So fast a quench leaves more disorder than a real glass has, and the composition may really crystallise or unmix.", "cell": "Number 2 of 5. One cell's values scatter about the glass's.", "atoms_in_the_cell": {"Ge": 8, "S": 50, "Te": 42}, "structure": {"method": "A learned potential's quench, last relaxed in r²SCAN+rVV10 by our DFT code.", "cubic_cell_side_angstrom": 14.45, "positions_angstrom": {"Ge": [[13.16, 1.45, 11.98], [7.82, 2.77, 1.89], [1.79, 2.5, 4.13], [12.4, 14.07, 9.18], [0.13, 4.6, 11.16], [9.79, 1.34, 10.94], [0.18, 0.99, 6.9], [2.34, 9.62, 8.71]], "S": [[6.11, 1.95, 0.73], [6.08, 7.67, 4.14], [11.18, 0.58, 12.52], [4.93, 13.8, 13.43], [9.71, 6.62, 11.96], [4.37, 5.18, 11.56], [10.96, 10.82, 5.61], [5.49, 8.09, 0.46], [2.06, 9.7, 10.85], [3.43, 10.48, 13.97], [1.59, 3.3, 10.02], [12.59, 3.21, 5.66], [12.74, 11.77, 14.12], [9.34, 3.51, 11.05], [3.53, 11.51, 8.29], [9.08, 8.06, 2.59], [4.54, 14.39, 9.98], [10.66, 6.72, 13.75], [7.51, 3.37, 3.98], [9.1, 0.91, 1.81], [14.44, 1.53, 13.76], [0.55, 3.6, 2.65], [2.42, 3.87, 5.75], [0.61, 9.62, 7.25], [10.65, 7.5, 3.93], [13.77, 3.03, 7.36], [10.48, 4.51, 1.93], [12.61, 3.55, 11.38], [7.85, 0.39, 11.39], [4.0, 8.55, 13.54], [0.82, 7.64, 6.63], [0.45, 0.77, 4.72], [13.38, 12.21, 3.17], [14.19, 0.31, 10.36], [1.61, 10.17, 3.58], [10.76, 1.1, 8.92], [14.12, 6.39, 9.97], [11.49, 12.25, 9.98], [3.08, 9.14, 2.63], [13.17, 13.75, 7.12], [8.74, 4.47, 0.78], [12.03, 7.23, 7.16], [7.52, 6.83, 2.85], [7.28, 8.68, 14.11], [2.79, 7.62, 6.11], [3.46, 1.54, 2.95], [2.07, 0.54, 8.03], [8.61, 13.24, 6.36], [3.72, 7.98, 7.96], [1.14, 5.23, 13.06]], "Te": [[11.88, 5.6, 8.82], [5.15, 11.66, 12.6], [7.45, 10.37, 7.9], [2.76, 12.65, 4.89], [4.84, 3.86, 4.93], [9.49, 8.59, 7.05], [11.94, 9.57, 3.77], [3.44, 2.75, 12.66], [14.23, 7.21, 1.65], [4.68, 3.88, 0.4], [2.43, 13.93, 2.15], [5.34, 11.58, 4.6], [13.51, 10.97, 10.65], [6.02, 6.12, 6.02], [9.68, 4.73, 6.84], [12.64, 1.04, 1.89], [8.92, 11.81, 4.44], [10.54, 1.09, 3.77], [0.34, 11.2, 1.55], [11.27, 12.64, 1.27], [12.09, 3.42, 0.56], [9.04, 12.55, 13.83], [3.73, 0.47, 6.31], [6.79, 8.77, 10.04], [11.76, 9.02, 11.21], [3.01, 5.23, 9.56], [7.28, 6.39, 12.25], [13.54, 4.85, 4.16], [3.12, 12.37, 10.47], [7.66, 0.89, 5.14], [7.91, 12.66, 10.19], [2.3, 6.81, 2.6], [14.35, 7.33, 13.34], [6.8, 3.74, 11.22], [7.31, 11.1, 0.84], [5.74, 3.69, 8.38], [2.29, 0.24, 13.52], [6.13, 13.76, 8.29], [11.31, 9.13, 14.01], [8.22, 2.56, 7.67], [8.33, 6.7, 8.74], [6.56, 13.44, 3.01]]}}, "density": {"method": "The volume that VASP's r²SCAN+rVV10 gave after the learned potential's quench.", "known_error": "It was about 4% under the measured density in 32 chalcogenide glasses and films.", "g_per_cm3": 4.15}, "thermal_conductivity": {"method": "Calculated by the harmonic theory of Allen and Feldman, in r²SCAN+rVV10 without spin, by our plane-wave PAW DFT code. That relaxed the cell's atoms again at its volume, to 0.003 eV/Å, and found its force constants by perturbation theory, at 300 eV and Γ. They were interpolated to 4×4×4 wavevectors. The long-ranged forces of the Born charges are left out in this cell, where the filled and empty levels at that k-point, which may be a defect's, lie within 0.5 eV, and the levels there are smeared by 0.05 eV. A mode's diffusivity sums its couplings to the others by the heat flux, and we gave that sum's delta function a Gaussian's standard deviation of 0.42 meV, which is four spacings of the lower half of the modes. The modes have Bose–Einstein statistics, and the structure is frozen at every temperature. Anharmonicity, the long free paths of sound waves, any electrons' heat and a film's interfaces are left out.", "known_error": "It usually reads low, and it failed its check on changes. For about 35 chalcogenide glasses and films at room temperature, it gave a median of about 0.75 of the measured value, and 0.6 to 1.15 for eight in ten. Most bulk selenides read about 0.7, as did Ge₂Sb₂Te₅, the best-measured film, while one laboratory's films and two Te-rich glasses mostly read high. It followed the changes among bulk Ge–Ga–Se glasses, but among like tellurides it did worse than assuming none. Other temperatures are unchecked, and many such glasses soften or crystallise below 600 K.", "cautions": ["Some of these results are doubtful; see the notes after them."], "at_300_k_w_per_m_k": 0.149, "along_x_y_and_z_at_300_k_w_per_m_k": [0.157, 0.155, 0.136], "by_temperature_w_per_m_k": {"100 K": 0.137, "150 K": 0.144, "200 K": 0.147, "250 K": 0.148, "300 K": 0.149, "400 K": 0.15, "500 K": 0.151, "600 K": 0.151}, "notes_on_the_results": {"cautions": ["In this cell, some interpolated modes away from Γ are imaginary, and are left out."]}}, "notes_on_the_results": {"remarks": ["One melt gave no relaxation. The relaxation stalled."]}, "run_times": ["r²SCAN+rVV10 relaxation, perturbation theory and Allen–Feldman sums in our DFT code (100 atoms): 787 s on 16 vCPUs (AMD EPYC)."]}